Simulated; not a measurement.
{"formula": "RbAgSe", "space_group": "P6_3/mmc", "property": "Bader charges", "method": {"name": "r²SCAN+rVV10, with Bader's analysis of the density", "program": "our DFT code", "known_error": "In our tests on over 100 crystals, our DFT code's and VASP's mean charges of an element differed by 0.01 e in the median, and by about 0.3 e at most, in perchlorates, where our DFT code's match a calculation with all the electrons."}, "notes": ["A Bader charge is not an oxidation state: in a salt it's usually smaller, and in an alloy it also counts how the atoms share the space.", "Our own script averages the atoms' charges, and gives any maximum of the density on a bond between two like atoms of a non-metal or metalloid to those atoms.", "The remaining notes are on the crystal's structure and ground state.", "r²SCAN+rVV10 puts Cu's and Ag's filled d levels too high, so such a compound's gap is typically 0.6 to 1.1 eV too narrow, and can close."], "caution": "The crystal's structure or ground state is in some doubt; see the notes after the results.", "structure": {"cell": {"a": 4.543, "c": 9.674}, "sites": [["Rb", "2a", 0, 0, 0], ["Ag", "2c", "1/3", "2/3", 0.25], ["Se", "2d", "1/3", "2/3", 0.75]], "relaxed_in": "r²SCAN+rVV10", "starting_structure": "a calculated one from the Open Quantum Materials Database"}, "values": {"mean_charges_e": {"Rb": 0.78, "Ag": 0.14, "Se": -0.92}, "mean_basin_volumes_Å3": {"Rb": 26.9, "Ag": 25.5, "Se": 34.1}}, "ground_state": {"method": "r²SCAN+rVV10", "program": "our DFT code", "energy_above_hull_meV_per_atom": 0, "magnetic_order": "none"}, "notes_on_the_results": {"notes": ["The remaining notes are on the crystal's structure and ground state.", "Only estimates put some other structures of this formula higher, so one may still be lower. They rest on stored DFT results in our DFT code's r²SCAN, shifted by a fit to the scale of our DFT code's r²SCAN+rVV10. Only the shift depends on structures that a learned potential relaxed."]}, "run_times": {"this_property": ["Our DFT code, r²SCAN+rVV10 single point with Bader charges (6 atoms, 256 k-points): 16 s on 4 vCPUs (Intel Xeon)."]}}